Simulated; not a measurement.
{"formula": "Pd3Au4Zn4", "space_group": "Immm", "property": "electric field gradients and quadrupole couplings", "method": {"name": "r²SCAN", "program": "our DFT code", "known_error": "These runs use's own PAW data, which differ from the ground state's."}, "notes": ["The gradients are for atoms at rest. Vzz is the tensor's principal value of largest size. A coupling is the size of eQVzz/h, for the isotope's tabulated quadrupole moment Q (Stone, IAEA, INDC(NDS)-0833, 2021). A site's number counts its element's sites in the structure's order.", "Spin–orbit coupling is left out, which can move the gradients at and beside Au. In our tests it moved some heavy elements' by next to nothing, and Bi's in Bi₂Se₃ by over half."], "structure": {"cell": {"a": 2.898, "b": 3.302, "c": 35.144}, "sites": [["Pd", "2a", 0, 0, 0], ["Pd", "4i", 0, 0, 0.362], ["Au", "4i", 0, 0, 0.0856], ["Au", "4i", 0, 0, 0.2781], ["Zn", "4i", 0, 0, 0.1766], ["Zn", "4i", 0, 0, 0.458]], "relaxed_in": "r²SCAN", "starting_structure": "a calculated one from the Alexandria database"}, "values": {"sites": {"Pd1": {"Vzz_1e21_V_per_m2": 2.11, "asymmetry": 0.25, "isotope": "105Pd", "quadrupole_coupling_size_MHz": 33.7, "highest_NQR_line_MHz": 9.98}, "Pd2": {"Vzz_1e21_V_per_m2": null}, "Au1": {"Vzz_1e21_V_per_m2": 8.3, "asymmetry": 0.13, "Vzz_axis": "along b", "isotope": "197Au", "quadrupole_coupling_size_MHz": 110, "highest_NQR_line_MHz": 55.1}, "Au2": {"Vzz_1e21_V_per_m2": 9.99, "asymmetry": 0.31, "Vzz_axis": "along b", "isotope": "197Au", "quadrupole_coupling_size_MHz": 132, "highest_NQR_line_MHz": 67.1}, "Zn1": {"Vzz_1e21_V_per_m2": -1.88, "asymmetry": 0.7, "isotope": "67Zn", "quadrupole_coupling_size_MHz": 5.55, "highest_NQR_line_MHz": 1.54}, "Zn2": {"Vzz_1e21_V_per_m2": -1.07, "asymmetry": 0.27, "isotope": "67Zn", "quadrupole_coupling_size_MHz": 3.17, "highest_NQR_line_MHz": 0.938}}}, "ground_state": {"method": "r²SCAN", "program": "our DFT code", "energy_above_hull_meV_per_atom": 26, "magnetic_order": "none"}, "notes_on_the_results": {"notes": ["In 10²¹ V/m², Vzz comes out as +1.2 (asymmetry 0.67) at Pd2. That isn't given as a value, since it changes much with the k-points.", "By Löwdin's projections in our DFT code, Au1's d orbitals hold 9.77 electrons, and dxy + dx²−y² − (dxz + dyz)/2 − dz² is −0.01, with z along the axis of Vzz; Au2's d orbitals hold 9.79 electrons, and dxy + dx²−y² − (dxz + dyz)/2 − dz² is −0.01, with z along the axis of Vzz. These counts move charge from anions to cations, so they compare only between sites with like neighbours, and to about 0.03 electron. A positive imbalance makes Vzz more positive, but uneven p orbitals, which aren't counted, often outweigh it.", "The gradient at Pd1 is what is left of large parts that cancel. In our repeats of gradients over 0.3 × 10²¹ V/m² that passed our other checks, our DFT code's and VASP's sizes differed by over a quarter at 3 of 36 sites of Pd.", "The gradient at Au1 and Au2 is less sure than the known error says. Those of linear gold(I) were 11 to 38% too small, and those of square-planar gold(III) up to 1.9 mm/s off, most of all where the measured one is near zero.", "At Pd1, Zn1 and Zn2, a coarser mesh of k-points may change the gradient by up to a quarter, or by 0.04 × 10²¹ V/m² where it is small.", "The remaining notes are on the crystal's structure and ground state.", "The crystal's relaxation began in space group C2/m with 11 atoms in the primitive cell, and ended within 0.03 Å of the higher symmetry of space group Immm."]}, "run_times": {"this_property": ["Our DFT code, r²SCAN single point with electric field gradients (11 atoms, 1,144 k-points): 28 s on 16 vCPUs (Intel Xeon).", "Our DFT code, r²SCAN single point with electric field gradients on a coarser k-mesh as a check (11 atoms, 520 k-points): 41 s on 4 vCPUs (Intel Xeon).", "Our DFT code, r²SCAN single point (11 atoms, 520 k-points): 27 s on 16 vCPUs (AMD EPYC).", "Together these used 17 vCPU-minutes."]}}